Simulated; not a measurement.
{"formula": "MnNpBr5", "space_group": "C2/c", "property": "Mössbauer parameters", "of": {"nucleus": "237Np"}, "method": {"name": "r²SCAN", "program": "dft", "known_error": "In our tests its isomer shifts missed 6 measured ones by 6 mm/s on average, of a range of 92."}, "notes": ["The parameters are for atoms at rest. They are calculated with harder PAW data than usual. Velocities are for the γ ray of 59.54 keV. They are calculated without the U, on the structure and in the magnetic order that r²SCAN+U gave. The coupling is eQVzz, for the ground level's tabulated quadrupole moment Q of +3886 mb (Stone, IAEA, INDC(NDS)-0833, 2021).", "The isomer shift is against NpAl₂, from the density at the nucleus by a straight line that is fitted to the measured shifts of 6 sites. So few sites, of which only one is in a metal, make the known error itself unsure. The one of Np(VI) was missed by 16 mm/s when it was left out of the fit. We haven't compared this nucleus's calculated couplings with measured ones.", "Spin–orbit coupling is left out, which can move the gradients at and beside Np. In our tests it moved some heavy elements' by next to nothing, and Bi's in Bi₂Se₃ by over half.", "The gradients are those of the magnetic state, whose order, uneven filling of the orbitals or slight distortion can give a site a gradient or an asymmetry that the structure's symmetry forbids.", "The remaining notes are on the crystal's structure and ground state.", "The ground state's moments on neptunium are the spins alone, without the orbital moments that spin–orbit coupling brings. The real moments on neptunium, and their order, may be quite different, or they may vanish.", "In our tests on five chlorides and bromides, the gap in r²SCAN with a U was up to 1.5 eV too narrow.", "With spin–orbit coupling a gap in r²SCAN+U is usually too narrow, so it needn't be nearer the real one than the gap without.", "r²SCAN+U can choose the wrong magnetic order, or give one to a crystal that really has none."], "caution": "The crystal's structure or ground state is in some doubt; see the notes after the results.", "values": {"sites": {"Np": {"isomer_shift_mm_per_s": 30, "quadrupole_coupling_mm_per_s": null}}}, "structure": {"cell": {"a": 11.271, "b": 10.155, "c": 10.876, "beta": 119.18}, "sites": [["Mn", "4e", 0, 0.1465, 0.25], ["Np", "4c", 0.25, 0.25, 0], ["Br", "4e", 0, 0.6744, 0.25], ["Br", "8f", 0.1166, 0.3065, 0.1649], ["Br", "8f", 0.1662, 0.0249, 0.4683]], "relaxed_in": "r²SCAN+U (U = 1.7 eV on Mn and 1 eV on Np)", "starting_structure": "a calculated one from the Alexandria database"}, "ground_state": {"method": "r²SCAN+U", "program": "dft", "energy_above_hull_meV_per_atom": 96, "magnetic_order": "ferromagnetic"}, "notes_on_the_results": {"notes": ["At Np the calculation gives a quadrupole coupling eQVzz of −13.45 mm/s, from Vzz = −6.87 at 39° to its shortest bond (to Br) and η = 0.78, with Vzz in 10²¹ V/m².", "No quadrupole coupling is given as a value, since the f shell may be partly filled, and this calculation can't be relied on for which of its orbitals are filled.", "No hyperfine field is given, since at Np it usually comes mostly from the 5f electrons' orbital moment, which needs spin–orbit coupling.", "The remaining notes are on the crystal's structure and ground state.", "The electrons with a U may settle in several states, and this is the lowest that a search found in this cell."]}, "run_times": {"this_property": ["r²SCAN single point (14 atoms, 18 k-points, spin-polarised): 90 s on 4 vCPUs (Intel Xeon).", "r²SCAN single point (14 atoms, 75 k-points, spin-polarised): 22 s on 16 vCPUs (AMD EPYC).", "r²SCAN single point with electric field gradients (14 atoms, 75 k-points, spin-polarised, 800 eV cutoff): 4.2 min on 16 vCPUs (Intel Xeon).", "Together these used 79 vCPU-minutes."]}}